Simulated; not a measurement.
{"formula": "Tl2CrUSe4", "space_group": "P2/m", "property": "band gap", "method": {"name": "HSE06, without phonons or spin–orbit coupling", "program": "dft", "known_error": "In our tests HSE06 left no gap in two magnets that are measured to have one of about 1 eV or more."}, "notes": ["The calculation keeps the crystal's symmetry, so it could miss a gap that needs orbitals or charges to order, or atoms to pair.", "The remaining notes are on the crystal's structure and ground state.", "A partly filled 5f shell has several states in r²SCAN, and a calculation can end in one that is up to 0.1 eV per atom above the lowest, with another gap and another ranking of the magnetic orders.", "The ground state's moments on uranium are the spins alone, without the orbital moments that spin–orbit coupling brings. The real moments on uranium, and their order, may be quite different, or they may vanish.", "r²SCAN puts the filled 5f levels of uranium too high and the empty ones too low, which can close a gap, and then makes its magnetic order unreliable.", "Without a U, r²SCAN+rVV10 can turn an insulating sulfide or selenide with moments into a metal, as r²SCAN did GaV₄S₈ in our tests, though most such metals had no gap in HSE06 either.", "r²SCAN+rVV10 can give a metal moments that are too large, or that the real one lacks, and can choose the wrong order."], "values": {"band_gap_eV": 0.0}, "structure": {"cell": {"a": 6.754, "b": 4.017, "c": 7.865, "beta": 91.62}, "sites": [["Tl", "1a", 0, 0, 0], ["Tl", "1e", 0.5, 0.5, 0], ["Cr", "1c", 0, 0, 0.5], ["U", "1h", 0.5, 0.5, 0.5], ["Se", "2m", 0.3195, 0, 0.7022], ["Se", "2n", 0.1373, 0.5, 0.3108]], "relaxed_in": "r²SCAN+rVV10", "starting_structure": "a calculated one from the Alexandria database"}, "ground_state": {"method": "r²SCAN+rVV10", "program": "dft", "energy_above_hull_meV_per_atom": 60, "band_gap_eV": 0.0, "band_gap_with_spin_orbit_eV": 0.0, "magnetic_order": "ferromagnetic"}, "notes_on_the_results": {"notes": ["It isn't counted as a half-metal in HSE06: the minority spin has a gap of 0.92 eV, but the Fermi level lies at or beyond its upper edge.", "The remaining notes are on the crystal's structure and ground state.", "Spin–orbit coupling takes the ground state's density of states at the Fermi level from 0.29 to 0.36 per eV per atom."]}, "run_times": {"this_property": ["HSE06 single point with band energies, 4 runs (8 atoms, 72 k-points, bands at 12 k-points, spin-polarised): 13 to 19 min each on 16 vCPUs, summing to 65 min.", "PBEsol+U single point, 7 runs (8 atoms, 18 k-points, spin-polarised): 6 to 10 s each on 4 vCPUs (AMD EPYC), summing to 55 s.", "PBEsol+U search for the lowest filling of the orbitals (8 atoms, 18 k-points, spin-polarised, light settings): 52 s on 4 vCPUs (AMD EPYC).", "Together these used 17 vCPU-hours."]}}